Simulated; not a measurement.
{"material": "amorphous SiO₂/largely crystalline HfO₂ with an oxide layer of Gd", "family": "dipole layers between amorphous silica and largely crystalline hafnia", "design": {"dopant": "Gd", "codopant": null, "share": 50}, "added_cations_1e14_per_cm2": {"Gd": 7.26}, "method": "Learned potentials made this structure. NEP89 quenched the two films, and PET-MAD relaxed them, and then, with every mass set to 25 u, melted the middle of the stack at 5000 K, held it at 3200 K for 4.5 ps, cooled it to 1400 K in 9 ps and then to 100 K, and relaxed it. r²SCAN in VASP at 420 eV (PAW, Γ point, dipole correction) then relaxed it for up to 12 steps, towards 0.12 eV/Å. Atoms tagged 0 stayed where the potentials put them, and those tagged 2 moved as one body. A threshold shift is the vacuum step of a blank, which is the same stack with a layer of HfO₂, less this stack's. The learned potential is poor for open 4f shells, so it melted Y in place of Gd, and only the DFT relaxation tells the two apart. There Gd is trivalent, with its 4f electrons held in the core, so their levels are left out of the gap. Our DFT code has no PAW file of Eu, Gd or Yb with 4f in the core, so VASP calculated these cells. The undoped ones are our DFT code's.", "check_against_measurements": "This method missed its check: for six elements, differences between mean shifts were 0.32 V off, where 0.25 was allowed and predicting no change gives 0.44. That supports a large change's direction, and not its size. The other quantities are unchecked. Measured with Gd alone, in other stacks: about −0.35 V from a cap of unknown dose, though +0.11 V without the gate's silicon overlayer (Caraveo-Frescas et al., Applied Physics Letters, 2012).", "limits": "There is no silicon channel, gate metal or fixed charge, and the layer was put at the interface by hand. The potentials have no explicit long-range electrostatics. PET-MAD's energies favour large dipoles more than r²SCAN's do, so it probably exaggerates differences between layers. The slab's free faces can set its gap. The melt's height is fixed by an assumed volume for each oxide, which the added thickness mostly repeats.", "note": "This is one small glass. Its step scatters from glass to glass by 0.6 to 1.2 V, depending on the layer, so only the mean of many is a prediction. A state's shares are of its weight inside VASP's PAW spheres, and another division would give other shares.", "zero_of_the_shifts": "The blank only adds HfO₂ to HfO₂, which should shift nothing, yet its vacuum step lies 0.26 ± 0.05 V from that of the stack with no layer, for an unknown cause. So the zero of these shifts is unsure by about that much, and those from the blank were mostly more negative than the measured ones.", "threshold_shift_of_all_cells_V": {"mean": -0.396, "standard_error": 0.07, "cells": 127, "mean_from_the_stack_with_no_layer": -0.132}, "r2SCAN": {"vacuum_step_hafnia_less_silica_eV": -1.308, "slab_gap_eV": 4.191, "highest_filled_state_shares": {"Si": 0.0, "O": 0.93, "Hf": 0.04, "Gd": 0.03}, "lowest_empty_state_shares": {"Si": 0.0, "O": 0.15, "Hf": 0.85, "Gd": 0.0}, "threshold_shift_V": -0.111, "largest_force_left_eV_per_angstrom": 0.316, "dopants": {"Gd": {"effective_coordination_number": 5.28, "oxygen_bond_angstrom": 2.293, "share_of_its_oxygens_on_Si": 0.62, "share_of_its_oxygens_on_Hf": 0.34}}, "Si_O_Si_bridges": 41, "oxygens_on_one_Si": 14, "O_O_bonds": 0}, "structure_from_the_learned_potentials": {"cell_angstrom": [10.5, 10.5, 29.0], "elements": "Si O O Si Si Si Si O O Si Si O Si O O O O O O Si O O Si O O O O Si O Si O Si O O O O O O Si O O O Si O Si O Si Si O Si O Si Si O O Si O O O O O O O Si O Si O O O O O O O O O Hf Hf Hf O O O Hf O Hf O Hf O Hf Hf Hf O O O Hf O O Hf Hf O O Hf Hf O O O Hf O O Hf O O Hf O O O O O Hf Hf O O Hf O O Hf O O Hf Hf O O O O O O O O O O O Hf O O O Gd O O Gd O O Gd Gd Gd Gd O O O O O O Gd O O Gd", "tags": "00011000001101010111011001100101111101110100111110001101111001001010101012121222221222212211211211212121112211121121212211221222211121121121112211111111111111111111", "positions_angstrom": [[0.76, 0.581, 5.76], [4.452, 4.374, 7.926], [8.65, 3.185, 6.649], [3.468, 3.244, 12.125], [9.132, 4.928, 10.411], [4.683, 7.5, 6.459], [5.706, 1.906, 5.852], [0.191, 9.733, 6.466], [2.17, 0.05, 5.107], [8.631, 1.666, 6.06], [6.442, 6.862, 10.444], [4.81, 6.68, 10.146], [9.533, 9.768, 7.609], [6.194, 5.248, 16.43], [4.379, 6.017, 5.846], [9.113, 3.675, 11.398], [1.183, 1.844, 6.685], [1.753, 10.458, 10.443], [2.982, 6.037, 14.546], [3.371, 9.837, 15.041], [5.341, 3.475, 5.588], [5.747, 10.158, 9.235], [10.057, 4.753, 15.07], [3.704, 10.429, 7.362], [3.813, 7.754, 7.815], [2.018, 9.99, 14.137], [10.318, 6.118, 10.587], [9.352, 4.511, 7.253], [2.787, 3.875, 5.949], [1.917, 5.574, 13.468], [4.206, 8.718, 5.469], [7.001, 5.234, 14.958], [10.153, 9.827, 9.096], [6.398, 8.486, 16.41], [4.584, 9.001, 14.341], [6.813, 0.223, 11.789], [7.197, 1.58, 5.309], [6.374, 8.299, 11.315], [3.277, 4.212, 9.079], [7.578, 5.706, 10.807], [8.646, 0.603, 7.302], [3.69, 3.836, 10.608], [1.56, 3.396, 6.896], [2.054, 3.38, 8.442], [3.449, 7.06, 9.263], [2.231, 4.02, 12.937], [1.014, 7.168, 10.968], [3.143, 0.608, 10.845], [2.185, 7.82, 9.987], [7.62, 7.162, 7.608], [9.89, 1.242, 5.066], [4.726, 0.668, 8.392], [5.846, 9.863, 10.851], [2.766, 1.741, 11.961], [8.622, 8.436, 7.605], [0.202, 10.033, 10.589], [7.049, 7.257, 9.051], [3.823, 1.351, 9.549], [4.268, 10.031, 11.345], [9.582, 4.357, 8.849], [0.354, 4.46, 6.617], [0.232, 8.564, 11.445], [4.675, 0.869, 5.132], [4.265, 4.461, 6.301], [9.848, 0.489, 11.51], [3.661, 10.243, 5.737], [2.647, 5.682, 9.087], [8.454, 5.859, 7.024], [1.887, 6.602, 12.204], [5.608, 1.663, 7.469], [0.481, 4.894, 16.359], [6.298, 7.531, 6.721], [9.977, 3.291, 18.217], [6.502, 1.587, 23.931], [7.106, 10.032, 18.938], [5.064, 1.586, 22.405], [6.014, 1.411, 18.583], [10.32, 5.081, 22.401], [6.176, 10.334, 22.119], [8.947, 5.08, 23.869], [3.65, 6.841, 21.926], [10.314, 1.585, 22.402], [10.149, 1.586, 20.271], [5.062, 8.587, 22.411], [3.648, 10.339, 21.923], [7.649, 10.334, 23.503], [8.908, 3.325, 21.918], [3.371, 6.782, 19.761], [7.652, 6.833, 23.504], [7.653, 3.33, 23.501], [3.743, 0.914, 15.282], [9.594, 0.436, 17.96], [3.691, 8.591, 23.883], [0.906, 5.006, 18.309], [4.734, 6.818, 18.12], [8.902, 6.835, 21.919], [3.272, 10.274, 19.783], [8.859, 0.005, 19.746], [1.25, 8.586, 23.93], [7.66, 4.874, 19.465], [2.399, 6.835, 23.508], [8.894, 3.328, 19.848], [6.185, 3.334, 22.11], [1.803, 10.306, 18.236], [10.029, 0.703, 14.14], [3.448, 3.304, 19.78], [0.936, 3.333, 22.11], [6.508, 5.081, 23.931], [0.898, 1.638, 18.322], [4.799, 1.561, 20.294], [5.049, 3.34, 18.399], [2.401, 3.333, 23.504], [4.869, 5.176, 20.232], [2.242, 8.447, 19.725], [0.928, 6.835, 22.117], [4.795, 8.536, 20.222], [0.926, 10.336, 22.117], [8.921, 6.771, 19.758], [2.397, 10.336, 23.507], [8.943, 8.585, 23.874], [8.616, 5.594, 15.377], [5.822, 8.637, 18.32], [3.692, 1.586, 23.88], [3.658, 3.332, 21.922], [5.968, 5.173, 18.469], [6.177, 6.836, 22.12], [1.256, 5.083, 23.931], [10.313, 8.586, 22.403], [5.068, 5.083, 22.407], [10.089, 6.848, 18.161], [10.132, 5.096, 20.216], [9.635, 8.644, 20.194], [8.899, 10.336, 21.916], [2.314, 5.062, 19.994], [2.321, 1.582, 19.939], [6.503, 8.584, 23.934], [4.634, 10.377, 18.245], [7.59, 1.829, 19.772], [1.25, 1.589, 23.932], [7.349, 7.234, 18.601], [1.425, 8.418, 17.572], [0.088, 8.571, 16.11], [3.696, 5.084, 23.876], [8.942, 1.58, 23.876], [0.006, 9.12, 13.878], [0.807, 1.676, 16.34], [9.784, 3.231, 14.593], [8.569, 7.668, 16.402], [7.032, 3.772, 14.354], [6.32, 6.518, 14.252], [6.696, 9.242, 13.723], [5.667, 2.154, 14.879], [1.504, 1.697, 14.397], [9.0, 1.515, 15.995], [0.339, 5.606, 13.912], [8.534, 8.482, 14.387], [6.859, 1.877, 16.853], [7.302, 0.857, 14.326], [4.7, 3.055, 13.081], [2.207, 6.576, 17.93], [4.576, 7.036, 15.589], [2.132, 3.349, 18.174], [3.03, 8.772, 16.299], [8.593, 1.862, 12.594]]}, "structure_after_r2SCAN": {"cell_angstrom": [10.5, 10.5, 29.0], "elements": "Si O O Si Si Si Si O O Si Si O Si O O O O O O Si O O Si O O O O Si O Si O Si O O O O O O Si O O O Si O Si O Si Si O Si O Si Si O O Si O O O O O O O Si O Si O O O O O O O O O Hf Hf Hf O O O Hf O Hf O Hf O Hf Hf Hf O O O Hf O O Hf Hf O O Hf Hf O O O Hf O O Hf O O Hf O O O O O Hf Hf O O Hf O O Hf O O Hf Hf O O O O O O O O O O O Hf O O O Gd O O Gd O O Gd Gd Gd Gd O O O O O O Gd O O Gd", "tags": "00011000001101010111011001100101111101110100111110001101111001001010101012121222221222212211211211212121112211121121212211221222211121121121112211111111111111111111", "positions_angstrom": [[0.76, 0.581, 5.76], [4.452, 4.374, 7.926], [8.65, 3.185, 6.649], [3.606, 3.358, 12.044], [9.17, 4.99, 10.395], [4.683, 7.5, 6.459], [5.706, 1.906, 5.852], [0.191, 9.733, 6.466], [2.17, 0.05, 5.107], [8.631, 1.666, 6.06], [6.453, 6.889, 10.462], [4.815, 6.699, 10.156], [9.533, 9.768, 7.609], [6.381, 5.967, 16.404], [4.379, 6.017, 5.846], [9.195, 3.737, 11.373], [1.183, 1.844, 6.685], [1.775, 10.563, 10.466], [3.106, 6.27, 14.474], [3.36, 10.318, 14.942], [5.341, 3.475, 5.588], [5.734, 10.137, 9.197], [10.115, 5.3, 15.011], [3.704, 10.429, 7.362], [3.813, 7.754, 7.815], [2.042, 10.438, 13.996], [10.365, 6.163, 10.53], [9.352, 4.511, 7.253], [2.787, 3.875, 5.949], [2.084, 5.744, 13.382], [4.206, 8.718, 5.469], [7.036, 5.832, 14.87], [10.192, 9.84, 9.078], [6.522, 9.158, 16.277], [4.519, 9.389, 14.286], [6.831, 0.317, 11.675], [7.197, 1.58, 5.309], [6.394, 8.356, 11.261], [3.257, 4.259, 9.039], [7.625, 5.756, 10.838], [8.646, 0.603, 7.302], [3.704, 3.939, 10.542], [1.56, 3.396, 6.896], [2.054, 3.38, 8.442], [3.467, 7.084, 9.255], [2.446, 4.14, 12.995], [1.097, 7.175, 10.89], [3.181, 0.692, 10.857], [2.2, 7.9, 9.888], [7.62, 7.162, 7.608], [9.89, 1.242, 5.066], [4.726, 0.668, 8.392], [5.854, 9.888, 10.812], [2.854, 1.879, 11.931], [8.622, 8.436, 7.605], [0.272, 10.0, 10.557], [7.041, 7.199, 9.04], [3.857, 1.399, 9.541], [4.293, 10.099, 11.345], [9.582, 4.357, 8.849], [0.354, 4.46, 6.617], [0.351, 8.558, 11.417], [4.675, 0.869, 5.132], [4.265, 4.461, 6.301], [9.862, 0.332, 11.555], [3.661, 10.243, 5.737], [2.626, 5.729, 9.036], [8.454, 5.859, 7.024], [2.11, 6.557, 11.983], [5.608, 1.663, 7.469], [0.448, 5.729, 16.301], [6.298, 7.531, 6.721], [10.142, 3.965, 18.113], [6.578, 2.288, 23.778], [7.194, 10.711, 18.84], [5.14, 2.286, 22.252], [6.123, 2.07, 18.491], [10.396, 5.782, 22.248], [6.253, 11.035, 21.965], [9.023, 5.78, 23.716], [3.727, 7.542, 21.773], [10.39, 2.286, 22.249], [10.251, 2.274, 20.146], [5.138, 9.288, 22.258], [3.725, 11.04, 21.77], [7.726, 11.035, 23.35], [8.985, 4.026, 21.765], [3.478, 7.458, 19.624], [7.728, 7.534, 23.35], [7.729, 4.031, 23.348], [3.753, 1.386, 15.142], [9.711, 1.088, 17.88], [3.767, 9.292, 23.73], [1.028, 5.67, 18.21], [4.858, 7.492, 18.015], [8.979, 7.536, 21.766], [3.365, 10.927, 19.633], [8.944, 0.695, 19.63], [1.326, 9.287, 23.777], [7.812, 5.559, 19.313], [2.476, 7.536, 23.355], [9.026, 4.007, 19.712], [6.262, 4.035, 21.957], [1.87, 10.938, 18.161], [10.052, 1.231, 13.961], [3.561, 3.976, 19.624], [1.012, 4.034, 21.957], [6.584, 5.782, 23.778], [1.013, 2.295, 18.191], [4.897, 2.258, 20.162], [5.186, 4.03, 18.282], [2.478, 4.034, 23.351], [4.978, 5.872, 20.114], [2.337, 9.094, 19.622], [1.005, 7.536, 21.964], [4.879, 9.229, 20.071], [1.003, 11.037, 21.964], [9.033, 7.462, 19.655], [2.474, 11.037, 23.354], [9.019, 9.286, 23.72], [8.676, 6.167, 15.132], [5.939, 9.32, 18.171], [3.769, 2.287, 23.726], [3.734, 4.033, 21.769], [6.1, 5.859, 18.395], [6.254, 7.537, 21.966], [1.332, 5.784, 23.777], [10.39, 9.287, 22.25], [5.145, 5.784, 22.253], [10.249, 7.577, 18.115], [10.242, 5.782, 20.088], [9.734, 9.341, 20.076], [8.975, 11.037, 21.763], [2.434, 5.73, 19.858], [2.449, 2.263, 19.763], [6.579, 9.285, 23.78], [4.735, 11.046, 18.112], [7.712, 2.527, 19.623], [1.326, 2.29, 23.779], [7.453, 7.93, 18.533], [1.423, 9.055, 17.521], [0.125, 9.244, 16.025], [3.772, 5.785, 23.722], [9.019, 2.281, 23.723], [0.027, 9.608, 13.656], [0.932, 2.21, 16.237], [9.83, 3.759, 14.741], [8.691, 8.179, 16.325], [6.91, 4.363, 14.336], [6.31, 7.108, 14.178], [6.674, 9.516, 13.752], [5.716, 2.592, 14.802], [1.544, 2.19, 14.249], [9.056, 2.01, 15.869], [0.501, 5.875, 13.756], [8.621, 8.905, 14.283], [6.946, 2.435, 16.751], [7.316, 1.252, 14.22], [4.978, 3.196, 12.781], [2.328, 7.232, 17.794], [4.488, 7.508, 15.591], [2.254, 4.036, 18.015], [3.014, 9.335, 16.243], [8.505, 1.878, 12.346]]}, "run_times": ["melt and quench of 2 cells with the learned potential PET-MAD, 64 runs (164 atoms): 2,354 to 4,982 s each on 4 vCPUs (AMD EPYC, Intel Xeon).", "r²SCAN relaxation in VASP, 128 runs (164 atoms): 1,077 to 14,718 s each on 16 vCPUs (AMD EPYC, Intel Xeon).", "HSE06 single point in VASP, 4 runs (164 atoms): 1,086 to 1,858 s each on 16 vCPUs (AMD EPYC)."]}